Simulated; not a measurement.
{"formula": "La3Ni3Zn", "space_group": "Cmcm", "property": "plasma frequency and Fermi velocity", "method": {"name": "r²SCAN", "program": "The DFT code and BoltzTraP2 26.3.1", "known_error": "In our tests on 28 metals, its plasma frequencies missed the measured ones by 13% in the median and were mostly too high, most of all in the magnets Fe and FeSn, at 1.7 and 2.6 times the measured."}, "notes": ["BoltzTraP2 interpolated the bands from 885 irreducible k-points. The sums over the Fermi surface are at 300 K, without spin–orbit coupling. The plasma frequency is Drude's, unscreened. All electrons are taken to have one mean free path λ, which isn't calculated. Correlations that make electrons heavier are left out."], "values": {"plasma_frequency_eV": 2.71, "rms_fermi_velocity_1e5_m_per_s": 2.83, "resistivity_times_mean_free_path_1e-16_ohm_m2": 20.7, "lowest_plasma_frequency_eV": 2.24, "highest_plasma_frequency_eV": 3.23, "resistivity_times_mean_free_path_along_best_axis_1e-16_ohm_m2": 15.5, "resistivity_times_mean_free_path_along_worst_axis_1e-16_ohm_m2": 28.7}, "structure": {"cell": {"a": 4.284, "b": 10.061, "c": 13.655}, "sites": [["La", "4c", 0, 0.0067, 0.25], ["La", "8f", 0, 0.2877, 0.1043], ["Ni", "4c", 0, 0.7034, 0.25], ["Ni", "8f", 0, 0.4286, 0.5829], ["Zn", "4a", 0, 0, 0]], "relaxed_in": "r²SCAN", "starting_structure": "a calculated one from the Materials Project"}, "ground_state": {"method": "r²SCAN", "program": "dft", "energy_above_hull_meV_per_atom": 0, "magnetic_order": "none"}, "notes_on_the_results": {"notes": ["The plasma frequency is 3.23 eV along a, 2.55 along c and 2.24 along b, with a root mean square of 2.71. On their own k-mesh, these sums have 0.74 states per eV and atom at the Fermi level.", "The resistivity times λ is 15.5 × 10⁻¹⁶ Ω m² along a, 22.0 along c and 28.7 along b, with a harmonic mean of 20.7."]}, "run_times": {"this_property": ["r²SCAN single point with band energies, 7 runs (14 atoms, 160 k-points): from 15 s (bands at 60 k-points) to 55 s (bands at 885 k-points) on 16 vCPUs (AMD EPYC), summing to 4.2 min.", "BoltzTraP2, band interpolation and Boltzmann transport, 4 runs (14 atoms, 9 bands): from 3 s (60 irreducible k-points) to 7 s (885 irreducible k-points) on 4 vCPUs (AMD EPYC), summing to 17 s.", "Together these used 69 vCPU-minutes."]}}